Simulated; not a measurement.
{"formula": "Pt9Cu2In", "space_group": "P4/mmm", "property": "orbital make-up of the electronic states", "method": {"name": "r²SCAN, with Löwdin's projections of the states", "program": "our DFT code", "known_error": "In our tests on 61 crystals, our DFT code and VASP agreed within 0.05 eV on a centre and 1 point on a share nine times in ten, but another choice of orbitals often changes a share by 10 to 60% of itself, and typically moves a centre by 0.1 eV, or by 0.3 for an early metal's d and 0.7 for a metal's p."}, "notes": ["Our DFT code projects the states on free atoms' orbitals, made orthogonal by Löwdin's method, and our own script averages over energy, so counts and shares are approximate.", "A shell's centre is the mean energy of the middle 80% of its filled states, over all its element's atoms, and its marks are the means around their 10% and 90% points. Its count includes its share of the bonds, so a formally empty shell has one too.", "Energies are from the Fermi level, and states are counted down to −12 eV, or −17 for In 5s and In 5p. A shell may have gaps between its marks, so its centre is a mean and needn't be a level. Weight in a distant band can pull a mark far out, and the centre too.", "Densities of states are of both spins, and are converged to about 5%, except beside narrow peaks and in dips. Those at the Fermi level are averaged over about 0.1 eV, so beside a steep edge they take in its tail.", "The rest of the states lies in shells that aren't named, such as most elements' outer s, or in no orbital, as between the atoms. Most metals' empty p shells aren't projected on, so their neighbours' counts and shares take in part of that weight.", "These states are calculated without spin–orbit coupling, which would split In 5p and Pt 5d."], "values": {"filled_shells": {"Pt 5d": {"electrons_per_atom": 9.0, "centre_eV": -3.37, "lower_mark_eV": -5.9, "upper_mark_eV": -0.9}, "Cu 3d": {"electrons_per_atom": 9.7, "centre_eV": -2.37, "lower_mark_eV": -4.2, "upper_mark_eV": -1.0}, "In 5s": {"electrons_per_atom": 1.1, "centre_eV": -7.12, "lower_mark_eV": -9.6, "upper_mark_eV": -1.5}, "In 5p": {"electrons_per_atom": 2.1, "centre_eV": -4.9, "lower_mark_eV": -7.9, "upper_mark_eV": -1.7}}, "states_at_the_fermi_level_per_eV_per_atom": 0.82, "mean_states_per_eV_per_atom_in_ranges_from_the_fermi_level": {"−1.5 to 0 eV": 1.24, "−0.3 to 0 eV": 0.73, "0 to 0.3 eV": 0.87, "0 to 1.5 eV": 0.41}, "shares_at_the_fermi_level_percent": {"Pt 5d": 79, "Cu 3d": 5, "In 5s": 2, "In 5p": 1, "the rest": 13}, "states_at_the_fermi_level_per_eV_per_atom_of_its_element": {"Pt 5d": 0.85, "Cu 3d": 0.27, "In 5s": 0.17, "In 5p": 0.13}}, "structure": {"cell": {"a": 3.926, "c": 11.694}, "sites": [["Pt", "1a", 0, 0, 0], ["Pt", "2e", 0, 0.5, 0.5], ["Pt", "2g", 0, 0, 0.3378], ["Pt", "4i", 0, 0.5, 0.1762], ["Cu", "2h", 0.5, 0.5, 0.3388], ["In", "1c", 0.5, 0.5, 0]], "relaxed_in": "r²SCAN", "starting_structure": "a calculated one from the Alexandria database"}, "ground_state": {"method": "r²SCAN", "program": "our DFT code", "energy_above_hull_meV_per_atom": 18, "magnetic_order": "none"}, "notes_on_the_results": {"notes": ["Within 1.5 eV of the Fermi level the density of states, per eV and atom and averaged over about 0.1 eV, is highest (1.99) at −0.90 eV. Within 1.5 eV of the Fermi level it is lowest (0.10) at the upper end of that range."]}, "run_times": {"this_property": ["Our DFT code, r²SCAN single point with density of states (12 atoms, 243 k-points, 1,734-point k-mesh for the density of states): 42 s on 16 vCPUs (Intel Xeon)."]}}